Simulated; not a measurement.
{"material": "ScCu₂Ga on AlGaN₂(000-1)", "family": "contacts to nitride semiconductors", "design": {"semiconductor": "AlGaN2", "face": "(000-1)", "contact": "ScCu2Ga"}, "name": "ScCu₂Ga on AlGaN₂(000-1)", "semiconductor": "AlGaN2", "semiconductor_face": "(000-1)", "contact": "ScCu2Ga", "contact_structure": "relaxed from COD 1524876", "contact_space_group": "Fm-3m", "spin": "none, so any magnetic order is left out", "terminating_element": null, "segregated_element": null, "method": "Periodic cells of alternating semiconductor and contact, each with two interfaces and its own orientation of the contact, which takes the strain. The learned potential PET-MAD chose each cell's endings and arrangement. Our DFT code then relaxed all but the semiconductor's middle in r²SCAN (PAW, 480 eV). A barrier joins r²SCAN's Fermi level to the bulk's HSE06 band edges through the electrostatic potential in that middle, with spin–orbit coupling in the valence edge. It is the named face's, and the interface energy is the mean of that face's and the opposite one's. The interface energy is against the bulk semiconductor and the strained contact, whose strain energy is the learned potential's, at the chemical potentials given, which are in the middle of any range that is left free, and against the pure element for any added atoms. That with no reservoir has each cell at the potentials that favour it least, of those that the two crystals allow with the difference between the two mixed elements held as given. A relaxation has settled once its forces are under 0.12 eV/Å and the next step promises under 0.03 eV, or once they are under 0.35 eV/Å and two steps have gained under 0.03 eV.", "check_against_measurements": {"summary": "This method failed its comparison with measurements on such contacts. Against published electron barriers of 13 contacts on GaN and AlN, it was 1.16 eV off (root mean square), though studies of n-type and p-type layers differ by more than that among themselves. Within one study, the difference between two contacts was 1.00 eV off, which is worse than the 0.42 eV of predicting none. AlGaN₂, BN, most compounds and interface energies are unchecked. That comparison came before the search was made to favour stoichiometric faces, and a rerun of most of its cases was still worse than predicting none. The calculated gaps of GaN and AlN are 3.15 and 5.61 eV, against a measured 3.43 (Liu et al., MRS Proceedings) and 6.02 (Physical Review B 82, 075208, 2010). So these values are this method's, and aren't known to be a real contact's.", "properties": {}}, "notes": ["across this face the ordered alloy is a stack of pure planes, and each face is tried with only three of its four endings, so which parent compound's layer the contact meets, and a surplus of up to a plane, needn't be a preference", "on this polar face the barrier is rough, as the potential's slope in the semiconductor's middle is followed in a straight line to the face", "every interface is clean and at 0 K; the search lets the outer 3 to 4 Å of each crystal mix, which for a reactive metal can take up most or all of the contact, as that may be only 11 Å thick", "the search is short and can miss the lowest arrangement, and the barriers have no image lowering or band bending", "the k-mesh is shifted to leave out the zone's centre, so states at a band's very edge aren't sampled; a negative barrier means that the Fermi level lies in the band, and its size is rough", "VASP supplied the band edges' small steps from the k-mesh to the true extrema, and the spin–orbit shift", "the two mixed elements' chemical potentials differ as the energies of formation of AlN and GaN do, or as nearly as the contact allows", "in choosing the cells, any more or less N than a stoichiometric face has was priced at whichever end of the semiconductor's range of chemical potentials favours it least", "AlGaN₂ is an ordered crystal, which stands for the alloy with equal parts", "the search could add or remove outer atoms, so the element that meets the contact needn't be the one that usually ends this face"], "caution": "Some of these results are doubtful; see the notes after them.", "electron_barrier_eV": 1.88, "hole_barrier_eV": 2.3, "hse06_band_gap_eV": 4.18, "interface_energy_J_per_m2": -0.06, "interface_energy_with_no_reservoir_J_per_m2": 1.42, "values_are": "means over the cells", "cells_without_a_result": 0, "barrier_standard_error_eV": 0.27, "barrier_standard_error_is": "from the 0.27 eV by which such a contact's cells usually scatter", "chemical_potentials_against_the_elements_eV": {"Al": -2.6, "Ga": -0.65, "N": -0.65, "Sc": -0.5, "Cu": -0.25}, "cells": [{"contact_face": "(111)", "contact_strains_percent": [-4.0, -4.0], "area_angstrom2": 60.0, "formula": "Al27Cu25Ga40N62Sc18", "electron_barrier_eV": 1.88, "hole_barrier_eV": 2.3, "interface_energy_J_per_m2": -0.06, "rough_electron_barrier_at_the_opposite_face_eV": 0.44, "depth_of_the_deepest_atom_whose_bonding_differs_from_the_bulks_angstrom": 5.2, "k_mesh": [4, 4, 1], "largest_force_eV_per_angstrom": 0.119, "relaxation_settled": true, "thickest_mixed_layer_angstrom": 0.6, "contact_atoms": 55, "contact_atoms_over_3.6_angstrom_from_the_semiconductors": 34, "structure_from_the_learned_potential": {"lattice_angstrom": [[6.291, 5.448, 0.0], [-7.864, 2.724, 0.0], [0.901, 3.066, 35.421]], "species": ["Cu", "Ga", "Ga", "Ga", "Ga", "Cu", "Cu", "Cu", "Cu", "Cu", "Cu", "Cu", "Sc", "Sc", "Sc", "Sc", "N", "N", "N", "N", "N", "N", "Sc", "Sc", "N", "Ga", "Ga", "N", "N", "Ga", "N", "N", "Ga", "N", "Ga", "N", "Ga", "Ga", "Al", "Al", "Al", "Al", "Al", "Al", "Al", "N", "N", "N", "N", "N", "N", "N", "Ga", "Ga", "Ga", "Ga", "Ga", "Ga", "Ga", "N", "N", "N", "N", "N", "N", "N", "Al", "Al", "Al", "Al", "Al", "Al", "Al", "N", "N", "N", "N", "N", "N", "N", "Ga", "Ga", "Ga", "Ga", "Ga", "Ga", "Ga", "N", "N", "N", "N", "N", "N", "N", "Al", "Al", "Al", "Al", "Al", "Al", "Al", "N", "N", "N", "N", "N", "N", "N", "Ga", "Ga", "Ga", "Ga", "Ga", "Ga", "Ga", "N", "N", "N", "N", "N", "N", "N", "Al", "Al", "Al", "Al", "Al", "Al", "Sc", "N", "N", "N", "N", "N", "N", "N", "Sc", "Sc", "Cu", "Sc", "Cu", "Cu", "Cu", "Cu", "Cu", "Ga", "Ga", "Cu", "Ga", "Cu", "Ga", "Cu", "Sc", "Sc", "Sc", "Sc", "Cu", "Cu", "Cu", "Cu", "Ga", "Ga", "Ga", "Ga", "Cu", "Cu", "Cu", "Cu", "Sc", "Sc", "Sc", "Sc"], "cartesian_positions_angstrom": [[-3.481, 1.547, -13.392], [-2.669, 3.841, -13.419], [0.476, 6.535, -13.733], [1.29, 2.47, -13.802], [4.393, 5.152, -13.447], [-0.256, 4.31, -13.179], [-7.372, 2.895, -13.374], [-4.309, 5.606, -12.92], [-1.004, 2.01, -12.622], [-1.89, 6.094, -12.501], [2.044, 4.757, -12.467], [-5.071, 3.276, -12.433], [-2.934, 1.868, -10.773], [-1.25, 4.114, -10.59], [0.438, 6.536, -10.832], [1.26, 2.282, -10.937], [-0.758, 2.102, -10.583], [-1.576, 6.14, -10.035], [2.242, 5.784, -9.839], [-6.272, 3.006, -10.481], [-3.076, 3.704, -9.864], [3.654, 5.422, -9.835], [5.676, 5.443, -10.595], [-3.776, 5.622, -10.107], [2.201, 2.622, -9.115], [-6.088, 3.47, -8.519], [-3.08, 3.578, -7.942], [-3.168, 5.435, -7.311], [0.098, 0.026, -7.526], [0.26, 3.438, -7.386], [0.014, 5.378, -7.317], [-4.706, 2.661, -7.395], [-1.545, 6.293, -8.013], [-1.506, 2.621, -7.294], [2.875, 3.472, -7.52], [3.136, 5.35, -7.13], [1.649, 6.22, -7.927], [-1.655, 0.766, -7.936], [-4.734, 2.723, -5.455], [-3.118, 5.438, -5.392], [-1.601, 2.684, -5.362], [0.002, 5.48, -5.376], [0.032, 0.014, -5.492], [1.574, 2.723, -5.273], [3.151, 5.45, -5.287], [-6.293, 3.624, -4.856], [3.168, 3.614, -4.791], [-3.156, 3.618, -4.853], [-1.565, 6.381, -4.866], [-1.538, 0.886, -4.827], [-0.033, 3.644, -4.826], [1.566, 6.372, -4.817], [-6.291, 3.632, -2.846], [3.145, 3.632, -2.846], [-3.145, 3.632, -2.846], [-1.573, 6.356, -2.846], [-1.573, 0.908, -2.846], [0.0, 3.632, -2.846], [1.573, 6.356, -2.846], [-4.718, 2.724, -2.178], [-3.145, 5.448, -2.178], [-1.573, 2.724, -2.178], [0.0, 5.448, -2.178], [0.0, 0.0, -2.178], [1.573, 2.724, -2.178], [3.145, 5.448, -2.178], [-4.718, 2.724, -0.286], [-3.145, 5.448, -0.286], [-1.573, 2.724, -0.286], [0.0, 5.448, -0.286], [0.0, 0.0, -0.286], [1.573, 2.724, -0.286], [3.145, 5.448, -0.286], [-6.291, 3.632, 0.286], [3.145, 3.632, 0.286], [-3.145, 3.632, 0.286], [-1.573, 6.356, 0.286], [-1.573, 0.908, 0.286], [0.0, 3.632, 0.286], [1.573, 6.356, 0.286], [-6.291, 3.632, 2.252], [3.145, 3.632, 2.252], [-3.145, 3.632, 2.252], [-1.573, 6.356, 2.252], [-1.573, 0.908, 2.252], [0.0, 3.632, 2.252], [1.573, 6.356, 2.252], [-4.718, 2.724, 2.919], [-3.145, 5.448, 2.919], [-1.573, 2.724, 2.919], [0.0, 5.448, 2.919], [0.0, 0.0, 2.919], [1.573, 2.724, 2.919], [3.145, 5.448, 2.919], [-4.719, 2.728, 4.809], [-3.15, 5.454, 4.807], [-1.571, 2.722, 4.809], [0.004, 5.445, 4.807], [0.004, 0.004, 4.806], [1.575, 2.722, 4.81], [3.146, 5.445, 4.806], [-6.292, 3.631, 5.408], [3.14, 3.634, 5.405], [-3.145, 3.637, 5.383], [-1.571, 6.358, 5.377], [-1.573, 0.901, 5.393], [0.002, 3.628, 5.388], [1.577, 6.359, 5.387], [-1.568, 6.363, 7.313], [1.587, 6.37, 7.333], [-3.138, 3.65, 7.328], [-1.581, 0.886, 7.345], [0.016, 3.606, 7.339], [3.112, 3.637, 7.369], [-6.292, 3.646, 7.374], [0.006, 5.446, 7.97], [-1.578, 2.711, 7.985], [-3.14, 5.475, 8.0], [-4.7, 2.739, 8.017], [3.132, 5.456, 8.053], [-1.575, 8.156, 8.044], [1.562, 2.718, 8.083], [0.04, 5.42, 9.812], [-1.606, 2.684, 9.845], [-3.165, 5.519, 9.857], [-4.625, 2.755, 9.886], [-1.61, 8.121, 9.919], [3.117, 5.477, 9.953], [1.516, 2.685, 10.253], [-3.096, 3.708, 10.489], [-1.57, 0.913, 10.516], [1.536, 6.386, 10.532], [3.265, 3.724, 10.591], [-1.495, 6.301, 10.612], [-0.241, 3.741, 10.603], [-6.274, 3.351, 10.649], [-1.718, 4.49, 11.897], [0.179, 7.235, 11.956], [3.411, 3.609, 12.512], [4.586, 6.085, 12.602], [-4.879, 4.122, 13.683], [2.12, 5.565, 13.653], [-1.869, 6.887, 13.78], [-0.92, 2.793, 13.832], [1.44, 3.263, 14.261], [-3.268, 2.296, 14.544], [0.565, 0.977, 14.561], [-2.583, 4.625, 14.569], [-0.192, 5.094, 14.484], [0.621, 7.371, 14.663], [3.762, 3.801, 14.853], [4.579, 6.043, 15.612], [-4.917, 4.154, 16.303], [-0.851, 3.005, 16.374], [-1.62, 6.761, 16.374], [1.993, 5.494, 16.31], [-0.158, 5.085, 17.754], [3.746, 3.739, 17.522], [-3.273, 2.311, 17.441], [0.574, 0.985, 17.503], [-2.568, 4.601, 18.285], [1.418, 3.239, 18.319], [0.645, 7.381, 18.259], [4.542, 5.986, 18.258], [-4.912, 4.166, 19.062], [-0.94, 2.794, 19.047], [-1.737, 6.903, 19.008], [2.193, 5.532, 19.022], [0.54, 0.947, 20.269], [-3.261, 2.357, 20.23], [3.836, 3.735, 20.268], [-0.247, 5.083, 20.29]]}, "structure_relaxed_in_r2scan": {"lattice_angstrom": [[6.291, 5.448, 0.0], [-7.864, 2.724, 0.0], [1.024, 3.032, 35.447]], "species": ["Cu", "Ga", "Ga", "Ga", "Ga", "Cu", "Cu", "Cu", "Cu", "Cu", "Cu", "Cu", "Sc", "Sc", "Sc", "Sc", "N", "N", "N", "N", "N", "N", "Sc", "Sc", "N", "Ga", "Ga", "N", "N", "Ga", "N", "N", "Ga", "N", "Ga", "N", "Ga", "Ga", "Al", "Al", "Al", "Al", "Al", "Al", "Al", "N", "N", "N", "N", "N", "N", "N", "Ga", "Ga", "Ga", "Ga", "Ga", "Ga", "Ga", "N", "N", "N", "N", "N", "N", "N", "Al", "Al", "Al", "Al", "Al", "Al", "Al", "N", "N", "N", "N", "N", "N", "N", "Ga", "Ga", "Ga", "Ga", "Ga", "Ga", "Ga", "N", "N", "N", "N", "N", "N", "N", "Al", "Al", "Al", "Al", "Al", "Al", "Al", "N", "N", "N", "N", "N", "N", "N", "Ga", "Ga", "Ga", "Ga", "Ga", "Ga", "Ga", "N", "N", "N", "N", "N", "N", "N", "Al", "Al", "Al", "Al", "Al", "Al", "Sc", "N", "N", "N", "N", "N", "N", "N", "Sc", "Sc", "Cu", "Sc", "Cu", "Cu", "Cu", "Cu", "Cu", "Ga", "Ga", "Cu", "Ga", "Cu", "Ga", "Cu", "Sc", "Sc", "Sc", "Sc", "Cu", "Cu", "Cu", "Cu", "Ga", "Ga", "Ga", "Ga", "Cu", "Cu", "Cu", "Cu", "Sc", "Sc", "Sc", "Sc"], "cartesian_positions_angstrom": [[-3.581, 1.607, -13.471], [-2.78, 3.921, -13.555], [0.37, 6.59, -13.726], [1.22, 2.536, -13.816], [4.25, 5.178, -13.572], [-0.356, 4.35, -13.284], [-7.509, 2.967, -13.606], [-4.395, 5.643, -12.765], [-1.111, 2.063, -12.699], [-1.991, 6.175, -12.681], [1.919, 4.776, -12.541], [-5.248, 3.314, -12.466], [-3.057, 1.933, -10.848], [-1.473, 4.214, -10.828], [0.376, 6.539, -10.783], [1.112, 2.397, -10.942], [-0.898, 2.182, -10.702], [-1.702, 6.19, -10.013], [2.215, 5.905, -9.777], [-6.385, 3.063, -10.44], [-3.238, 3.771, -9.874], [3.654, 5.526, -9.781], [5.603, 5.479, -10.811], [-3.904, 5.722, -10.064], [1.834, 2.729, -8.942], [-6.194, 3.463, -8.51], [-3.116, 3.581, -7.99], [-3.219, 5.429, -7.302], [0.047, -0.002, -7.477], [0.255, 3.417, -7.753], [-0.007, 5.338, -7.356], [-4.748, 2.683, -7.383], [-1.591, 6.285, -8.055], [-1.496, 2.617, -7.356], [2.816, 3.462, -7.4], [3.109, 5.358, -7.1], [1.631, 6.244, -7.913], [-1.693, 0.733, -7.997], [-4.744, 2.73, -5.461], [-3.123, 5.433, -5.389], [-1.57, 2.692, -5.417], [-0.001, 5.44, -5.418], [0.022, 0.007, -5.502], [1.563, 2.739, -5.288], [3.15, 5.46, -5.276], [-6.299, 3.632, -4.835], [3.174, 3.624, -4.752], [-3.147, 3.608, -4.85], [-1.562, 6.367, -4.858], [-1.539, 0.9, -4.814], [-0.028, 3.638, -4.794], [1.551, 6.369, -4.807], [-6.291, 3.632, -2.846], [3.145, 3.632, -2.846], [-3.145, 3.632, -2.846], [-1.573, 6.356, -2.846], [-1.573, 0.908, -2.846], [0.0, 3.632, -2.846], [1.573, 6.356, -2.846], [-4.718, 2.724, -2.178], [-3.145, 5.448, -2.178], [-1.573, 2.724, -2.178], [0.0, 5.448, -2.178], [0.0, 0.0, -2.178], [1.573, 2.724, -2.178], [3.145, 5.448, -2.178], [-4.718, 2.724, -0.286], [-3.145, 5.448, -0.286], [-1.573, 2.724, -0.286], [0.0, 5.448, -0.286], [0.0, 0.0, -0.286], [1.573, 2.724, -0.286], [3.145, 5.448, -0.286], [-6.291, 3.632, 0.286], [3.145, 3.632, 0.286], [-3.145, 3.632, 0.286], [-1.573, 6.356, 0.286], [-1.573, 0.908, 0.286], [0.0, 3.632, 0.286], [1.573, 6.356, 0.286], [-6.291, 3.632, 2.252], [3.145, 3.632, 2.252], [-3.145, 3.632, 2.252], [-1.573, 6.356, 2.252], [-1.573, 0.908, 2.252], [0.0, 3.632, 2.252], [1.573, 6.356, 2.252], [-4.718, 2.724, 2.919], [-3.145, 5.448, 2.919], [-1.573, 2.724, 2.919], [0.0, 5.448, 2.919], [0.0, 0.0, 2.919], [1.573, 2.724, 2.919], [3.145, 5.448, 2.919], [-4.722, 2.726, 4.819], [-3.152, 5.452, 4.818], [-1.573, 2.72, 4.819], [0.003, 5.443, 4.818], [0.002, 0.002, 4.815], [1.572, 2.72, 4.821], [3.143, 5.443, 4.818], [-6.295, 3.63, 5.397], [3.137, 3.632, 5.395], [-3.146, 3.635, 5.371], [-1.572, 6.357, 5.367], [-1.574, 0.899, 5.383], [-0.0, 3.626, 5.378], [1.575, 6.358, 5.376], [-1.568, 6.359, 7.321], [1.584, 6.365, 7.341], [-3.142, 3.644, 7.33], [-1.582, 0.881, 7.352], [0.013, 3.604, 7.351], [3.106, 3.631, 7.381], [-6.297, 3.642, 7.383], [0.005, 5.44, 7.949], [-1.581, 2.707, 7.965], [-3.143, 5.467, 7.97], [-4.706, 2.736, 7.993], [3.131, 5.451, 8.031], [-1.578, 8.153, 8.026], [1.557, 2.712, 8.071], [0.031, 5.43, 9.816], [-1.617, 2.687, 9.844], [-3.16, 5.502, 9.843], [-4.635, 2.742, 9.882], [-1.607, 8.105, 9.925], [3.113, 5.476, 9.956], [1.499, 2.676, 10.286], [-3.111, 3.699, 10.458], [-1.568, 0.912, 10.489], [1.537, 6.381, 10.495], [3.26, 3.708, 10.529], [-1.505, 6.292, 10.552], [-0.254, 3.745, 10.572], [-6.275, 3.343, 10.626], [-1.729, 4.494, 11.917], [0.206, 7.252, 12.016], [3.369, 3.657, 12.456], [4.629, 6.121, 12.586], [-4.837, 4.156, 13.692], [2.176, 5.6, 13.664], [-1.852, 6.898, 13.745], [-0.918, 2.812, 13.842], [1.451, 3.287, 14.209], [-3.23, 2.325, 14.505], [0.592, 0.991, 14.562], [-2.541, 4.645, 14.649], [-0.151, 5.14, 14.396], [0.68, 7.408, 14.791], [3.789, 3.84, 14.795], [4.606, 6.083, 15.6], [-4.916, 4.238, 16.281], [-0.816, 3.035, 16.372], [-1.614, 6.785, 16.339], [2.023, 5.477, 16.298], [-0.146, 5.11, 17.762], [3.754, 3.773, 17.521], [-3.284, 2.34, 17.327], [0.57, 1.011, 17.437], [-2.556, 4.619, 18.223], [1.436, 3.26, 18.338], [0.672, 7.419, 18.174], [4.547, 6.033, 18.191], [-4.86, 4.204, 19.061], [-0.921, 2.833, 19.038], [-1.714, 6.926, 18.949], [2.222, 5.557, 19.006], [0.569, 0.964, 20.166], [-3.256, 2.363, 20.146], [3.858, 3.796, 20.259], [-0.222, 5.137, 20.266]]}}], "notes_on_the_results": {"notes": ["in cell 1 one or more of the contact's atoms have at least four N neighbours, as in their nitride, which the mixed layer's thickness can miss; the barrier is that of this reacted interface", "a negative interface energy may mean that the two crystals gain by reacting, or may come from where a free chemical potential was put in its range. The barrier is that of the arrangements found, and another search could give a different one", "the search could add or remove atoms at the chemical potentials given, as if from a reservoir, and the interface energy includes what that gained; had the two crystals been their only source, with pure elements left over or the alloy's proportions shifted, the same cells would give 1.42 J/m², or less if those elements reacted in turn"]}, "run_times": ["structure search with the learned potential PET-MAD, 2 runs (172 to 176 atoms): 1,139 to 1,228 s each on 16 vCPUs (AMD EPYC).", "r²SCAN relaxation in our DFT code (172 atoms): 296 s on 16 vCPUs (AMD EPYC).", "r²SCAN single point in our DFT code (172 atoms): 893 s on 16 vCPUs (AMD EPYC)."]}